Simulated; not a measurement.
{"formula": "LiPbSbS3", "space_group": "P2_1/m", "property": "band gap", "method": {"name": "HSE06, without phonons or spin–orbit coupling, but for the values that name the coupling", "program": "dft", "known_error": "In our tests on 56 compounds of Tl, Pb or Bi, HSE06 without spin–orbit coupling missed the measured gap by 0.5 eV on average, and was usually too wide."}, "notes": ["HSE06's band edges were sought on its k-mesh, at points where the ground state's bands lie at or near their edges, and where its own levels pointed to a narrower gap. So a place that symmetry doesn't fix is usually taken from those bands, and is only rough.", "The change that spin–orbit coupling makes to the gap is from HSE06 made self-consistent with it.", "In our tests on 16 gaps under 4 eV, HSE06 with the coupling was 0.2 eV narrower than measured on average, and it can be 1 eV narrower in an ionic crystal.", "Coordinates of k are in the reciprocal axes of the conventional cell."], "values": {"band_gap_eV": 1.37, "gap_type": "indirect", "valence_top_at": "near k = (0.05, 0, −0.33)", "conduction_bottom_at": "near k = (0.11, 0, −0.05)", "least_direct_gap_eV": 1.44, "least_direct_gap_at": "near k = (0.07, 0, −0.18)", "band_gap_with_spin_orbit_eV": 1.2, "least_direct_gap_with_spin_orbit_eV": 1.25}, "structure": {"cell": {"a": 8.511, "b": 3.998, "c": 8.605, "beta": 102.1}, "sites": [["Li", "2e", 0.0792, 0.25, 0.0885], ["Pb", "2e", 0.2251, 0.25, 0.7305], ["Sb", "2e", 0.6819, 0.25, 0.6739], ["S", "2e", 0.1262, 0.25, 0.3758], ["S", "2e", 0.5649, 0.25, 0.3086], ["S", "2e", 0.7946, 0.25, 0.9689]], "relaxed_in": "r²SCAN", "starting_structure": "a calculated one from the Alexandria database"}, "ground_state": {"method": "r²SCAN", "program": "dft", "energy_above_hull_meV_per_atom": 86, "band_gap_eV": 1.12, "band_gap_with_spin_orbit_eV": 0.96, "magnetic_order": "none"}, "notes_on_the_results": {"notes": ["At their nearest, the two edges' k-points lie 0.22 Å⁻¹ apart."]}, "run_times": {"this_property": ["HSE06 single point with band energies, 2 runs (12 atoms): 12 s (12 k-points, bands at 4 k-points) and 35 s (70 k-points, bands at 10 k-points) on 16 vCPUs (Intel Xeon).", "HSE06+SOC single point with band energies (12 atoms, 12 k-points, bands at 4 k-points): 73 s on 16 vCPUs (Intel Xeon).", "Together these used 32 vCPU-minutes."]}}